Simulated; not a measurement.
{"formula": "RbNdS2", "space_group": "R-3m", "property": "band gap", "method": {"name": "HSE06, without phonons or spin–orbit coupling", "program": "our DFT code", "known_error": "In our tests on six semiconductors with 4f electrons in the core, HSE06's gap was narrower than the measured one, mostly an edge of absorption, by 0.35 eV on average and by up to 0.6."}, "notes": ["Real 4f levels can lie within the gap, and absorb light below it.", "Coordinates of k are in the reciprocal axes of the conventional cell.", "The remaining notes are on the crystal's structure and ground state.", "Nd is calculated as trivalent, with its 4f electrons held in the core, so their moment and levels are left out. Its PAW file is pslibrary's, regenerated with an added f projector that was set by agreement with VASP."], "values": {"band_gap_eV": 3.12, "gap_type": "indirect", "valence_top_at": "Γ", "conduction_bottom_at": "zone-boundary point k = (0, 0.5, 1)", "least_direct_gap_eV": 3.62, "least_direct_gap_at": "zone-boundary point k = (0, 0.5, 1)"}, "structure": {"cell": {"a": 4.193, "c": 22.887}, "sites": [["Rb", "3a", 0, 0, 0], ["Nd", "3b", 0, 0, 0.5], ["S", "6c", 0, 0, 0.2334]], "relaxed_in": "r²SCAN+rVV10", "starting_structure": "a measured one from the Crystallography Open Database"}, "ground_state": {"method": "r²SCAN+rVV10", "program": "our DFT code", "energy_above_hull_meV_per_atom": 0, "band_gap_eV": 2.53, "magnetic_order_without_4f_moments": "none"}, "notes_on_the_results": {"notes": ["The remaining notes are on the crystal's structure and ground state.", "An estimate puts this formula's other structure higher. It rests on a stored DFT result in VASP's r²SCAN+rVV10, shifted by a fit to the scale of our DFT code's r²SCAN+rVV10. Only the shift depends on a structure that a learned potential relaxed."]}, "run_times": {"this_property": ["Our DFT code, HSE06 single point with band energies (4 atoms, 100 k-points, bands at 2 k-points): 23 s on 16 vCPUs (AMD EPYC)."]}}